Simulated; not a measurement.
{"reaction": "TiCl3(NCO) → TiCl3 + NCO", "what": "Loss of NCO from trichloro(isocyanato)titanium as a radical, in the gas", "ligands": {"NCO": "isocyanato"}, "about": "Each species is calculated as one uncharged molecule in vacuum, in its lowest form found, whatever its form in a real solid, liquid or vapour. Molecules are chosen to fill series, and some have never been made.", "series": ["Loss of NCO from MCl3(NCO) as a radical, in the gas", "Loss of X from TiCl3X as a radical, in the gas", "Loss of NCO from Ti(NCO)Z3 as a radical, in the gas"], "method": {"program": "The DFT code, in Gaussian basis sets, with all electrons and scalar relativity (X2C).", "structures": "Shapes, conformers and spins were searched with the learned potential OrbMol-v2. The lowest few of each spin were then relaxed in PBE0-D3(BJ), which also gave the harmonic vibrations. That used x2c-TZVPPall on C and H, and the energies' basis on other atoms.", "energies": "Single points on those structures, each with a search for lower electronic states, in x2c-TZVPPall (quadruple zeta from K on) with added diffuse functions, and with no counterpoise correction. Open shells are unrestricted, and so is a singlet where that lowers it. Each species has the spin that is lowest in ωB97M-V, which is the main method. ωB97M(2) is a double hybrid. Its second-order term can fail badly for a partly filled d shell, above all in the first row.", "CCSD(T)": "On restricted Hartree–Fock orbitals, in x2c-TZVPPall, plus MP2's change on going to x2c-QZVPPall with added diffuse functions. Hf to Hg instead have cc-pwCVTZ-PP and cc-pwCVQZ-PP, with core potentials. The valence is correlated, with any shells just under it, and the rest is frozen. It isn't extrapolated to a complete basis.", "thermal_terms": "An ideal gas at 1 bar, of rigid rotors with PBE0-D3(BJ)'s unscaled harmonic vibrations. The entropy of modes under about 100 cm⁻¹ is damped by Grimme's formula. Only one conformer counts, so entropies and free energies of floppy molecules are rough. All the methods share these terms, and the spin–orbit shift.", "charges_and_bond_orders": "Intrinsic charges and spin populations come from the DFT code's own form of intrinsic atomic orbitals, and bond orders are Wiberg–Mayer indices in similar orbitals.", "spin_orbit_coupling": "Only degenerate radicals' first-order lowering is counted, from their PBE0 orbitals, or for a free atom from the DFT code's built-in PBE atom."}, "check_against_measurements": "This reaction counts as unchecked, as the check had too few cases like it. On 30 measured transition metals' bond enthalpies (nearly all to F, Cl or methyl, and none of them to Zr or Hf), ωB97M-V is off by a mean of 18 kJ/mol (4.8%), and passes the marks that were set beforehand.", "check_of_the_search": "Of 139 random reactions that were searched again, with 2.5 times the effort and other random starts, 0 of 263 species and 2 of 32 saddles came out over 4 kJ/mol lower. The largest fall in a barrier was 41 kJ/mol (13%). The reaction enthalpies moved by a mean of 0.1 kJ/mol (0.04%). That leaves out 1 whose repeat hadn't ended.", "doubts": ["Some of these results are doubtful; see the notes after them."], "products_less_reactants": {"enthalpy_at_298_K_kJ_per_mol": {"ωB97M-V": 361.8, "PBE0-D3(BJ)": 382.7, "r²SCAN-D4": 407.6, "ωB97M(2)": 394.2, "CCSD(T)": 393.3}, "agreement": "The 5 values agree on its sign. They span 46 kJ/mol, or 13% of ωB97M-V's.", "its_parts_kJ_per_mol": {"ωB97M-V electronic energy": 371.0, "spin–orbit shift": -0.5, "PBE0-D3(BJ) zero-point energy": -10.3, "heating to 298 K": 1.7}, "PBE0-D3(BJ)_entropy_at_298_K_J_per_mol_K": 167, "ωB97M-V_Gibbs_energy_at_1_bar_kJ_per_mol": {"298 K": 312, "500 K": 277, "700 K": 243}, "D3(BJ)_dispersion's_part_of_PBE0's_value_kJ_per_mol": 9.8}, "the_broken_bond_in_PBE0-D3(BJ)": {"ligand": "NCO", "distances_Å": {"Ti–N": 1.849}, "bond_order": 0.95, "relaxed_force_constant_N_per_m": 366, "ligand's_intrinsic_charge_e": -0.33, "ligand's_Bader_charge_e": -0.54, "electronic_energy_to_part_the_unrelaxed_fragments_kJ_per_mol": 421, "their_relaxation_afterwards_kJ_per_mol": {"the rest": -28, "the ligand": -2}}, "ceilings_on_the_rate": {"method": "A rough ceiling, as no path was searched: the equilibrium constant, times the rate at which the two products would rejoin if every collision of hard spheres 5 Å across did so, and at most kT/h. A barrier to rejoining, a change of spin or the need to line up makes the real rate lower, perhaps by powers of ten. It's the forward rate alone, in the high-pressure limit, so a small molecule at a reactor's pressure can be far slower, and a surface far faster. The rates aren't checked against measurements, and an error of 10 kJ/mol changes one 8-fold at 300 °C. The methods share their entropies, whose error can be tenfold too, and isn't in the spread.", "200 °C": {"log10_of_the_rate_per_s": {"ωB97M-V": -21.3, "PBE0-D3(BJ)": -23.6, "r²SCAN-D4": -26.4, "ωB97M(2)": -24.9, "CCSD(T)": -24.8}, "spread_across_methods_in_powers_of_ten": 5.1, "in_ωB97M-V": {"set_by": "the products' parting", "ΔH_kJ_per_mol": 361, "log10_of_the_prefactor_of_exp(−ΔH/RT)_per_s": 18.5}}, "300 °C": {"log10_of_the_rate_per_s": {"ωB97M-V": -14.4, "PBE0-D3(BJ)": -16.3, "r²SCAN-D4": -18.5, "ωB97M(2)": -17.3, "CCSD(T)": -17.2}, "spread_across_methods_in_powers_of_ten": 4.2, "in_ωB97M-V": {"set_by": "the products' parting", "ΔH_kJ_per_mol": 360, "log10_of_the_prefactor_of_exp(−ΔH/RT)_per_s": 18.4}}, "400 °C": {"log10_of_the_rate_per_s": {"ωB97M-V": -9.5, "PBE0-D3(BJ)": -11.1, "r²SCAN-D4": -13.0, "ωB97M(2)": -12.0, "CCSD(T)": -11.9}, "spread_across_methods_in_powers_of_ten": 3.6, "in_ωB97M-V": {"set_by": "the products' parting", "ΔH_kJ_per_mol": 359, "log10_of_the_prefactor_of_exp(−ΔH/RT)_per_s": 18.4}}}, "species": [{"species": "TiCl3(NCO)", "name": "trichloro(isocyanato)titanium", "formula": "CCl3NOTi", "spin": "singlet", "starts_relaxed": {"by the learned potential": 24, "by DFT, until clearly higher": 3}, "in_PBE0-D3(BJ)": {"bonds_to_the_centre": [{"ligand": "Cl", "count": 3, "distances_Å": {"Ti–Cl": 2.169}, "bond_order": 1.07, "relaxed_force_constant_N_per_m": 264, "ligand's_intrinsic_charge_e": -0.31}, {"ligand": "NCO", "count": 1, "distances_Å": {"Ti–N": 1.849}, "bond_order": 0.95, "relaxed_force_constant_N_per_m": 366, "ligand's_intrinsic_charge_e": -0.33}], "angles_degrees": {"Cl–Ti–Cl": [110], "Cl–Ti–N": [109]}, "centre's_charge_e": {"intrinsic": 1.25, "Bader": 2.13}, "dipole_moment_D": 0.08, "highest_filled_level_eV": -9.38, "orbital_gap_eV": 5.73, "zero_point_energy_kJ_per_mol": 47.0, "entropy_at_298_K_J_per_mol_K": 398, "strongest_harmonic_infrared_bands_[cm⁻¹,km/mol]": [[509, 310], [532, 226], [640, 54], [1484, 171], [2347, 2317]], "atoms_Å": "Ti 0.000 0.000 0.000; Cl -0.011 -1.752 -1.278; Cl -1.910 1.020 -0.124; Cl 0.397 -0.581 2.051; O 3.035 2.622 -1.292; C 2.201 1.901 -0.937; N 1.333 1.150 -0.568"}}, {"species": "TiCl3", "name": "titanium trichloride", "formula": "Cl3Ti", "spin": "doublet", "⟨S²⟩_in_ωB97M-V": 0.753, "starts_relaxed": {"by the learned potential": 16, "by DFT, until clearly higher": 5}, "in_PBE0-D3(BJ)": {"bonds_to_the_centre": [{"ligand": "Cl", "count": 3, "distances_Å": {"Ti–Cl": 2.19}, "bond_order": 0.99, "relaxed_force_constant_N_per_m": 248, "ligand's_intrinsic_charge_e": -0.4}], "angles_degrees": {"Cl–Ti–Cl": [120]}, "centre's_charge_e": {"intrinsic": 1.18, "Bader": 1.81}, "centre's_intrinsic_spin_population": 1.08, "dipole_moment_D": 0.0, "highest_filled_level_eV": -7.67, "orbital_gap_eV": 4.49, "zero_point_energy_kJ_per_mol": 9.9, "entropy_at_298_K_J_per_mol_K": 333, "strongest_harmonic_infrared_bands_[cm⁻¹,km/mol]": [[503, 340]], "atoms_Å": "Ti 0.000 0.000 0.000; Cl 0.498 -2.129 0.122; Cl -1.982 0.623 -0.694; Cl 1.484 1.506 0.572"}}, {"species": "NCO", "name": "the neutral radical of the isocyanato ligand", "formula": "CNO", "smiles": "[N]=C=O", "spin": "doublet", "⟨S²⟩_in_ωB97M-V": 0.764}], "notes_on_the_results": {"doubts": ["ωB97M-V's reaction energy is 31 kJ/mol below CCSD(T)'s 402 (both electronic), so the main value is unsure."]}, "run_times": ["search over shapes, conformers and spins, with the learned potential OrbMol-v2, 3 runs (3 to 7 atoms): 10 to 35 s each on 4 vCPUs (AMD EPYC).", "PBE0-D3(BJ) relaxations and vibrations, in the DFT code, 3 runs (3 to 7 atoms): 67 to 665 s each on 4 vCPUs (AMD EPYC, Intel Xeon).", "single points in four functionals, with PBE0's charges and bond orders, in the DFT code, 3 runs (3 to 7 atoms): 20 to 115 s each on 4 vCPUs (AMD EPYC).", "CCSD(T) in a triple-zeta basis, and MP2 in a quadruple-zeta one, in the DFT code (7 atoms): 80 s on 16 vCPUs (AMD EPYC).", "CCSD(T) in a triple-zeta basis, and MP2 in a quadruple-zeta one, in the DFT code (4 atoms): 104 s on 8 vCPUs (AMD EPYC).", "CCSD(T) in a triple-zeta basis, and MP2 in a quadruple-zeta one, in the DFT code (3 atoms): 20 s on 4 vCPUs (AMD EPYC).", "PBE0-D3(BJ) single points of the two unrelaxed fragments, in the DFT code (4 atoms): 15 s on 4 vCPUs (AMD EPYC)."]}